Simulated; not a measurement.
{"formula": "Co3Ni2", "space_group": "R-3m", "property": "magnetic ground state among collinear orders", "method": {"name": "r²SCAN", "program": "dft", "known_error": "On metals of V to Ni other than oxides and halides in our tests, it told rightly whether a magnet has a net moment or is an antiferromagnet in 82 of 96, made strong magnets' net moments 14% too large on average, and gave moments to 13 of 22 that have no magnetic order. Its competing phases and elements may have used one too. Put on one zero, their energies agreed within 0.13 meV per atom in nine of ten, but about one magnetic run in fifty ended in another state."}, "notes": ["The moments are spins alone, and a site's is that within a sphere whose radius is about 0.4 of its atom's shortest bond.", "A label such as Co1 counts that element's sites, in the structure's order.", "Moments that are too large can reverse the polarisation's sign, as they do in iron.", "r²SCAN puts the magnetic metals Cr, Fe and Co too low in energy beside many of their compounds, so one that has been made can seem unstable, most of all where that element is among its competing phases.", "In our tests r²SCAN made most magnetic metals' net moments too large, a few by over half. A weak moment can be several times too large, and even a large one may not be real."], "caution": "Some of these results are doubtful; see the notes after them.", "values": {"magnetic_order": "ferromagnetic", "kind_of_order_is_decided_in_this_method": true, "net_moment_μB_per_formula_unit": 6.95, "magnetisation_T": 1.52, "site_moments_μB": {"Co1": 1.92, "Co2": 1.97, "Ni": 0.78}, "spin_polarisation_at_fermi_level_percent": -70, "list_of_orders": [{"order": "parallel spins", "energy_meV_per_magnetic_atom": 0}, {"order": "spins opposed in none of the Co1–Co1 pairs at 2.46 Å, 1/3 of the Ni–Ni pairs at 2.47 Å and none of the Co1–Co2 pairs at 2.48 Å", "energy_meV_per_magnetic_atom": 20}, {"order": "spins opposed in none of the Co1–Co1 pairs at 2.46 Å, 1/3 of the Ni–Ni pairs at 2.47 Å and half of the Co1–Co2 pairs at 2.48 Å", "energy_meV_per_magnetic_atom": 96}]}, "measured": ["Measured on Ni0.4Co0.6 (alloy, fcc, Fm-3m): saturation magnetisation 1.4 T.", "Measured on Co0.6Ni0.4 (alloy, Fm-3m): saturation moment per atom 1.33 μB."], "structure": {"cell": {"a": 2.465, "c": 30.355}, "sites": [["Co", "3a", 0, 0, 0], ["Co", "6c", 0, 0, 0.4], ["Ni", "6c", 0, 0, 0.2001]], "relaxed_in": "r²SCAN", "starting_structure": "a calculated one from the Alexandria database"}, "ground_state": {"method": "r²SCAN", "program": "dft", "energy_above_hull_meV_per_atom": 31}, "notes_on_the_results": {"notes": ["By their coarse meshes of k-points, the list's energies can be several meV off.", "The polarisation is averaged over about 0.1 eV, and is negative since it favours the minority spin.", "Another structure of this formula, one built by analogy with a form of Fe₃Ni₂, in space group P4/mmm, lies 11 meV per atom below the crystal.", "This is the lowest state found from 18 collinear starts. The list's distances and energies, per Co or Ni atom, are from rougher runs with fewer k-points, on the structure relaxed from parallel spins. With the two compared states relaxed and with the full k-points, the best other state lies 18.3 meV per Co or Ni atom higher. The list leaves out further states, from +133 up."]}}